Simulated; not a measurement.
{"step": "CH3CH2I* → CH2CH2I* + H*", "covered_by": "acac*, 5 in the cell, or 3.1 a nm²", "abbreviations": {"acac": "acetylacetonate, C5H7O2"}, "face": "Ir(111)", "about": "Part of a network of reactions for the thermal atomic layer deposition of Ir on itself. The slab was cut from the crystal at rev-vdW-DF2's lattice (a = 3.859 Å), and is 11.1 Å thick, with its lowest 67% of atoms held. In rev-vdW-DF2's tests of this slab with Cl, CO and an adatom, a finer k-mesh than the energies' moved an energy of adsorption by up to 0.02 eV (1.0%), a wider cell (where the site was the same) by 0.05 eV (2.3%), and more held layers by 0.06 eV (2.9%), where the percentages are of those energies' mean size.", "method": "Plane-wave PAW DFT in our DFT code. rev-vdW-DF2 made the structures and vibrations, from starts that learned potentials proposed, and r²SCAN+rVV10, optB88-vdW and RPBE are single points on those structures. optB88-vdW is close kin to rev-vdW-DF2, so their agreement shows little. RPBE has no dispersion, so it binds large fragments too weakly, to the slab and to each other. A star marks what is adsorbed. Energies are electronic, with no zero-point energy unless they say so. PET-MAD ran with D3 dispersion. The slab is Ir150, with its lowest 100 atoms held, in a cell of 1.61 nm² by 30 Å, with a dipole correction. Its k-mesh is 2×2 shifted for structures and 3×3 shifted for energies, which are extrapolated from a Gaussian smearing of 0.2 eV. Each energy had a search for lower electronic states. rev-vdW-DF2's also tested for a magnet, and the other methods have spin only where it found one. In a bond or a structure the slab's atoms are marked (s) and the layer's (l), and z is from the slab's highest atom under the layer alone. Atoms count as bonded within 1.22 times the sum of their covalent radii plus 0.1 Å, and hollows of different stacking aren't told apart. Wavenumbers are with the slab held still, so by the reduced mass the stretch of a bond to one of its atoms is too low, by up to about half where that atom is much the lighter. The layer is held still too, so the stretch of a heavy atom's bond to one of its light atoms can be several times too low. The layer's copies are spectators, and whatever the equation names is added to them. Every structure has that same count, which stay whole on the slab but are arranged anew, and its energy is taken against the layer alone, as its own search arranged it, which needn't be the lowest way. What is added can squeeze the spectators into the rest of a small cell, which can cost more than on a wide face at this coverage. Only a metal atom that is added, bare or in a complex, may bond to spectators, and not if one of its ligands is their like. Any other bond to one counts as another species, and so as another step. Whether such a layer would form, or last at a process's temperature, isn't tested here. Each reactant and product is at its lowest found, in a cell of its own with the whole layer.", "the_layer_alone_in_rev-vdW-DF2": {"copies_by_their_bonds": {"C to 1 Ir; O to 1 Ir (×2)": 3, "C to 1 Ir (×2); O to 1 Ir (×2)": 2}}, "search": "The learned potential PET-MAD began 18 scans and 40 guesses with the bonds half made, tried tops in 112 further arrangements of the spectators, and refined the lowest. DFT tried 3 of its lowest paths, and a lower one may exist. Moves between sites, of the spectators too, are taken to be faster than the step.", "known_errors": ["Against 15 barriers of small molecules on Ru, Rh, Ir and NiAl, derived from measurements (three are those of functionals that match molecular beams, one of them RPBE), the mean absolute error was 0.41 eV (46% of the mean size) in rev-vdW-DF2, 0.50 (55%) in r²SCAN+rVV10, 0.35 (39%) in optB88-vdW and 0.16 (18%) in RPBE. On average rev-vdW-DF2 put the 7 from the gas 0.56 eV (77%) too low, the 5 splittings on the surface 0.29 eV (31%) too low and the 3 recombinations 0.28 eV (22%) too high. In rev-vdW-DF2, 29 differences between them of over 0.2 eV (0.87 on average) were 58% off, and 86% had the right sign. So rev-vdW-DF2 missed our pass mark (0.2 eV and 25%, with differences under 50% off and 85% right in sign). RPBE met it. Trends between faces are barely tested. No measured case had a halogen, a precursor or a large ligand, or was on Mo or a silicide.", "That check is of clean faces. Among spectators only two values were checked, water's binding among O on Ru and CO's barrier to burning among O on Rh (with 0.44 of a layer, against the measured 0.5), and the mean absolute error was 0.18 eV (20% of the mean size) in rev-vdW-DF2, 0.33 (37%) in r²SCAN+rVV10, 0.18 (21%) in optB88-vdW and 0.27 (30%) in RPBE. These are too few for a pass.", "A lower arrangement may exist. A fragment that is no step's reactant has seldom had such a start.", "Of 161 random states and tops on covered faces, a search twice as long from another seed found one lower by over 0.1 eV for 29 (18%), by 1.12 eV at most, and only a higher one for 25. It found one for 1 of the 2 that had none.", "In 14 random cases with no spin in the narrower cells, VASP's r²SCAN+rVV10 gave the saddles' heights over their two ends within 0.008 eV of this program's on average (1.0% of their mean size), and 0.04 eV at worst."], "outcome": "The top is a saddle that was converged on DFT's forces, with a negative curvature along its mode. DFT relaxations from its two sides gave the structures before and after it. Those could stop at 0.05 eV/Å, so either may be a shelf and no true minimum.", "top_above_the_reactants_eV": {"covered": {"r²SCAN+rVV10": 1.22, "optB88-vdW": 1.5, "RPBE": 2.42}, "clean": {"rev-vdW-DF2": 0.22, "r²SCAN+rVV10": 0.23, "optB88-vdW": 0.24, "RPBE": 0.29}}, "top_above_the_free_molecule_eV": {"covered": {"r²SCAN+rVV10": 0.8, "optB88-vdW": 1.0, "RPBE": 2.55, "signs": "agree"}, "clean": {"rev-vdW-DF2": -0.96, "r²SCAN+rVV10": -1.19, "optB88-vdW": -0.9, "RPBE": 0.14}}, "top_above_the_products_eV": {"covered": {"r²SCAN+rVV10": 1.53, "optB88-vdW": 1.39, "RPBE": 1.05}, "clean": {"rev-vdW-DF2": 0.36, "r²SCAN+rVV10": 0.48, "optB88-vdW": 0.38, "RPBE": 0.18}}, "reaction_energy_eV": {"covered": {"rev-vdW-DF2": -0.06, "r²SCAN+rVV10": -0.31, "optB88-vdW": 0.11, "RPBE": 1.37, "range": "1.68 eV, 363% of their mean size (0.42 eV without RPBE)", "signs": "differ"}, "clean": {"rev-vdW-DF2": -0.15, "r²SCAN+rVV10": -0.26, "optB88-vdW": -0.14, "RPBE": 0.1}}, "rise_of_the_top_from_the_clean_face_eV": {"r²SCAN+rVV10": 1.99, "optB88-vdW": 1.89, "RPBE": 2.41, "signs": "agree"}, "rates": {"about": "By transition-state theory, at kT/h over the highest in free energy of the top and the two sides, with no tunnelling, diffusion or count of equivalent paths. Where two fragments meet, a constant is per site, and is to be multiplied by both coverages. The adsorbate's atoms vibrate harmonically on a rigid slab, with imaginary modes and those under 50 cm⁻¹ raised to that, which understates the entropy of what is loosely bound. They leave out the layer's own vibrations and the entropy of its arrangements.", "°C": [200, 300, 400], "forward": {"rev-vdW-DF2_zero_point_change_to_the_top_eV": -0.17, "rev-vdW-DF2_prefactor_over_the_top_at_300_°C_per_s": "8.3e+11", "log10_rate_constant_per_s": {"rev-vdW-DF2": [-0.8, 1.5, 3.1], "r²SCAN+rVV10": [0.7, 2.7, 4.1], "optB88-vdW": [-2.3, 0.2, 2.0], "RPBE": [-12.1, -7.9, -4.9], "range": [12.8, 10.6, 9.0], "range_without_RPBE": [3.0, 2.5, 2.1]}}, "backward": {"rev-vdW-DF2_zero_point_change_to_the_top_eV": -0.06, "rev-vdW-DF2_prefactor_over_the_top_at_300_°C_per_s": "1.6e+13", "log10_rate_constant_per_s": {"rev-vdW-DF2": [-1.3, 1.3, 3.1], "r²SCAN+rVV10": [-2.5, 0.3, 2.3], "optB88-vdW": [-1.0, 1.6, 3.3], "RPBE": [2.6, 4.5, 5.8], "range": [5.1, 4.2, 3.5], "range_without_RPBE": [1.5, 1.3, 1.0]}}, "from_the_gas": {"about": "Of an ideal gas that is trapped at every collision, and then either leaves or takes this step, on 15 sites a nm². It assumes a free way to where the path begins, which may be a ready hole in the layer, so the real chance may be orders of magnitude lower.", "collisions_per_site_and_s_at_10_Pa": [6500.0, 5900.0, 5400.0], "log10_chance_per_collision_if_the_way_in_is_free": {"rev-vdW-DF2": [-13.7, -11.9, -10.7], "r²SCAN+rVV10": [-11.8, -10.4, -9.3], "optB88-vdW": [-13.9, -12.1, -10.8], "RPBE": [-30.4, -25.7, -22.4], "range": [18.6, 15.3, 13.1], "range_without_RPBE": [2.1, 1.7, 1.5]}}}, "in_rev-vdW-DF2": {"apart": {"CH3CH2I*": "it lies clear of the slab", "CH2CH2I*": "C to 1 Ir", "H*": "H to 1 Ir"}, "along_the_path": {"before": {"eV_against_the_top_on_the_structures_mesh": -0.77, "parting_C1–H2_Å": 1.1, "bonded": "it lies clear of the slab"}, "top": {"eV_against_the_top_on_the_structures_mesh": 0.0, "parting_C1–H2_Å": 1.38, "bonded": "C to 1 Ir; H to 1 Ir"}, "after": {"eV_against_the_top_on_the_structures_mesh": -0.86, "parting_C1–H2_Å": 3.04, "bonded": "C to 1 Ir; H to 2 Ir"}}, "at_the_top": {"bonds_to_the_slab_Å": {"C1–Ir(s)": [2.35], "H2–Ir(s)": [1.7]}, "own_bonds_Å": {"C1–H2": 1.38, "C1–H3": 1.1, "C1–H4": 1.09, "C1–C5": 1.48, "C5–H6": 1.1, "C5–H7": 1.1, "C5–I8": 2.36}, "bader_charge_e": -0.12, "bader_charges_e": {"C1": -0.12, "H2": 0.06, "H3": 0.04, "H4": 0.09, "C5": -0.09, "H6": 0.05, "H7": 0.06, "I8": -0.22}, "work_function_eV": {"the_layer_alone": 3.24, "with_it": 3.51}, "wavenumbers_cm-1": "653i 33 58 76 159 173 184 253 335 581 723 802 994 1004 1081 1132 1214 1378 1399 1810 2918 2994 3027 3098", "to_the_nearest_spectators_Å": ["H3–H(l) 1.81", "H6–H(l) 2.07", "H4–O(l) 2.12"], "structure_Å": "C1 0.00 0.00 2.33; H2 0.92 -0.33 1.35; H3 0.85 -0.35 2.93; H4 -0.15 1.06 2.53; C5 -1.18 -0.85 2.60; H6 -2.15 -0.40 2.38; H7 -1.11 -1.89 2.26; I8 -1.31 -1.22 4.93; Ir(s) 0.05 0.16 -0.02; H(l) 2.35 0.44 3.56; H(l) -3.30 -2.11 2.53; O(l) -1.20 2.82 1.99"}}, "notes": ["CH3CH2I* is bound differently on the clean face (I to 3 Ir), so the two faces' values are of unlike states.", "Some of the clean face's values are from a cell of another width.", "In RPBE the reactant lies above the free molecule at this structure, so barriers and rates from that state mean little there."], "doubts": ["Some of these results are doubtful; see the notes after them."], "notes_on_the_results": {"doubts": ["In rev-vdW-DF2 1 of 4 starts of CH2CH2I* didn't stay as they were. The lowest of those bonded to a spectator, or changed or pushed off one, 0.20 eV above the given state."]}, "run_times": ["a search for a fragment's layers with the learned potential PET-MAD (276 atoms): 7,503 s on 16 vCPUs (AMD EPYC).", "anneals by molecular dynamics, and relaxations with a learned potential, and not DFT (220 atoms): 168 s on one shared H100.", "relaxations with a learned potential, and not DFT (220 atoms): 5 s on one shared H100.", "rev-vdW-DF2 relaxation of a slab in our DFT code, 5 runs (220 atoms): 433 to 1,259 s each on 16 vCPUs (AMD EPYC, Intel Xeon).", "a run of our DFT code that needed more memory (220 atoms): 724 s on 32 vCPUs (AMD EPYC).", "rev-vdW-DF2 single point on a slab in our DFT code, with a search for lower electronic states (220 atoms): 925 s on 60 vCPUs (Intel Xeon).", "a search for a fragment's poses with the learned potential PET-MAD (158 atoms): 838 s on 16 vCPUs (AMD EPYC).", "a search for a step's saddles with the learned potential PET-MAD, 2 runs (158 to 228 atoms): 1,165 to 4,542 s each on 16 vCPUs (AMD EPYC).", "a search for a fragment's poses among spectators with the learned potential PET-MAD (228 atoms): 1,144 s on 16 vCPUs (AMD EPYC).", "rev-vdW-DF2 search for a saddle and its ends in our DFT code, with the learned potential PET-MAD choosing the steps (228 atoms): 4,592 s on 16 vCPUs (AMD EPYC).", "rev-vdW-DF2 single point on a slab in our DFT code, with a search for lower electronic states, 2 runs (220 to 228 atoms): 1,598 to 3,268 s each on 32 vCPUs (AMD EPYC, Intel Xeon).", "r²SCAN+rVV10 single point on a slab in our DFT code, with a search for lower electronic states, 2 runs (220 to 228 atoms): 532 to 572 s each on 32 vCPUs (AMD EPYC, Intel Xeon).", "optB88-vdW single point on a slab in our DFT code, with a search for lower electronic states, 2 runs (220 to 228 atoms): 188 to 193 s each on 32 vCPUs (AMD EPYC, Intel Xeon).", "RPBE single point on a slab in our DFT code, with a search for lower electronic states, 2 runs (220 to 228 atoms): 128 to 138 s each on 32 vCPUs (AMD EPYC, Intel Xeon).", "rev-vdW-DF2 single point on a slab in our DFT code, with a search for lower electronic states (220 atoms): 176 s on 16 vCPUs (AMD EPYC).", "rev-vdW-DF2 force constants of an adsorbate by finite differences in our DFT code, 2 runs (228 atoms): 1,823 to 3,507 s each on 16 vCPUs (Intel Xeon)."]}